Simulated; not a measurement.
{"material": "amorphous Pr₁O₁.₂₉N₀.₁₄ on 4H-SiC", "family": "amorphous insulators on GaN and silicon carbide", "design": {"channel": "4H-SiC", "host": "Pr", "guest": null, "share": 0.2, "nitrogen": 0.1}, "what": "one periodic stack of amorphous Pr₁O₁.₂₉N₀.₁₄ and 4H-SiC(0001), with two interfaces", "formula": "Pr36C120H24N6O57Si120", "method": "Quenched from the melt with the learned potential PET-MAD, and partly relaxed in r²SCAN (our DFT code) with the channel's inner planes held. The barriers use this stack's line-up, HSE06 edges for the channel, and dielectric-dependent PBE0 edges for the vibrating glass. The channel is two mirrored halves, whose backs are capped with hydrogen and face each other across a gap.", "check_against_measurements": {"summary": "Barriers for holes were compared with 18 photoemission values from three groups, mostly of simple oxides on GaN. A change of insulator within one group's values was 0.63 eV off, against 1.03 eV for predicting no change, but among the metal oxides alone it was hardly better than predicting no change. Barriers for electrons failed the same check (1.6 eV off, no better than no change), and oxynitrides, the interface's own dipole and the other properties are unchecked.", "properties": {"barrier for holes": {"bar": "missed, with an error in a change of 0.63 eV, where 0.5 was allowed and predicting no change gives 1.03", "least_change_taken_as_resolved": "0.65 eV"}}, "failed": {"barrier for electrons": "an error in a change of 1.63 eV, against a bar of 0.50 and 1.60 for predicting no change"}}, "known_limit": "Against 12 measured cases on GaN and SiC, ten of this method's conduction edges were within about 0.8 eV, as often high as low. MgO's was about 3 eV too low, and that of an oxide of Al and Ti 1.5 eV too high. So a change in the barrier for electrons between insulators was no better than predicting none. Where our DFT code holds a lanthanide's 4f shell in the core, it uses pslibrary's PAW files with an added f projector. That projector was set by agreement with VASP, so a repeat in VASP isn't wholly independent.", "caveats": ["The learned potential treated Pr as La. DFT has Pr with its 4f shell in the core, so the edges leave out any 4f levels.", "By our own rule, a cell is partly crystallised if its cations' strongest Bragg peak is over half a perfect crystal's. Glassy ones have 0.15 to 0.4 of it, and some lie between.", "The hybrid's gaps of these glasses can miss those of real films by about 2 eV either way. Silica's is 9.9 eV against a measured 8.9 (Afanas'ev and Stesmans, 2000), and MgO's barriers on GaN are 2.3 eV for holes and 0.1 for electrons, against a measured 1.2 and 2.8 (Supardan and colleagues, 2019)."], "quench_ps": 13.8, "partly_crystallised": false, "strongest_bragg_peak_of_the_cations": 0.364, "barriers_ev": {"electrons": -0.588, "holes": 1.126}, "r2scan_gap_at_one_k_point_ev": 1.02, "largest_force_left_ev_angstrom": 0.379, "structure_from_learned_potential": {"lattice_angstrom": [[9.228, 5.328, 0.0], [-9.228, 5.328, 0.0], [0.0, 0.0, 47.868]], "sites_fractional": [["Si", 0.0015, 0.5014, 0.5666], ["Si", 0.1612, 0.8317, 0.5718], ["Si", 0.0014, 0.0073, 0.5737], ["Si", 0.1735, 0.3369, 0.5726], ["Si", 0.3229, 0.6631, 0.5716], ["Si", 0.3307, 0.1643, 0.5726], ["Si", 0.5034, 0.5184, 0.5741], ["Si", 0.6697, 0.8417, 0.5746], ["Si", 0.4951, 0.9969, 0.5755], ["Si", 0.6649, 0.3363, 0.5755], ["Si", 0.8314, 0.6736, 0.5723], ["Si", 0.8346, 0.1729, 0.5743], ["C", 0.1638, 0.6697, 0.557], ["C", 0.332, 0.9985, 0.5599], ["C", 0.1678, 0.1687, 0.5591], ["C", 0.3327, 0.5032, 0.5585], ["C", 0.4961, 0.8328, 0.5606], ["C", 0.4997, 0.3391, 0.5617], ["C", 0.6696, 0.6752, 0.5589], ["C", 0.8355, 0.0078, 0.5599], ["C", 0.6635, 0.1678, 0.5616], ["C", 0.8308, 0.5018, 0.56], ["C", 0.9986, 0.8384, 0.5594], ["C", 0.0029, 0.334, 0.5592], ["Si", 0.1667, 0.6674, 0.5185], ["Si", 0.3336, 0.9997, 0.5203], ["Si", 0.1668, 0.1668, 0.52], ["Si", 0.3337, 0.5004, 0.5198], ["Si", 0.4997, 0.8336, 0.5208], ["Si", 0.5001, 0.3346, 0.5212], ["Si", 0.667, 0.6684, 0.5201], ["Si", 0.8336, 0.0013, 0.5206], ["Si", 0.6653, 0.1661, 0.5211], ["Si", 0.8323, 0.5, 0.5199], ["Si", 0.9995, 0.8348, 0.5201], ["Si", 0.0006, 0.3328, 0.5196], ["C", 0.1667, 0.5, 0.5069], ["C", 0.3333, 0.8333, 0.5069], ["C", 0.1667, 1.0, 0.5069], ["C", 0.3333, 0.3333, 0.5069], ["C", 0.5, 0.6667, 0.5069], ["C", 0.5, 0.1667, 0.5069], ["C", 0.6667, 0.5, 0.5069], ["C", 0.8333, 0.8333, 0.5069], ["C", 0.6667, 1.0, 0.5069], ["C", 0.8333, 0.3333, 0.5069], ["C", 0.0, 0.6667, 0.5069], ["C", 0.0, 0.1667, 0.5069], ["Si", 0.1667, 0.5, 0.4673], ["Si", 0.3333, 0.8333, 0.4673], ["Si", 0.1667, 1.0, 0.4673], ["Si", 0.3333, 0.3333, 0.4673], ["Si", 0.5, 0.6667, 0.4673], ["Si", 0.5, 0.1667, 0.4673], ["Si", 0.6667, 0.5, 0.4673], ["Si", 0.8333, 0.8333, 0.4673], ["Si", 0.6667, 1.0, 0.4673], ["Si", 0.8333, 0.3333, 0.4673], ["Si", 0.0, 0.6667, 0.4673], ["Si", 0.0, 0.1667, 0.4673], ["C", 0.1667, 0.6667, 0.4541], ["C", 0.3333, 0.0, 0.4541], ["C", 0.1667, 0.1667, 0.4541], ["C", 0.3333, 0.5, 0.4541], ["C", 0.5, 0.8333, 0.4541], ["C", 0.5, 0.3333, 0.4541], ["C", 0.6667, 0.6667, 0.4541], ["C", 0.8333, 0.0, 0.4541], ["C", 0.6667, 0.1667, 0.4541], ["C", 0.8333, 0.5, 0.4541], ["C", 0.0, 0.8333, 0.4541], ["C", 0.0, 0.3333, 0.4541], ["Si", 0.1667, 0.6667, 0.4147], ["Si", 0.3333, 0.0, 0.4147], ["Si", 0.1667, 0.1667, 0.4147], ["Si", 0.3333, 0.5, 0.4147], ["Si", 0.5, 0.8333, 0.4147], ["Si", 0.5, 0.3333, 0.4147], ["Si", 0.6667, 0.6667, 0.4147], ["Si", 0.8333, 0.0, 0.4147], ["Si", 0.6667, 0.1667, 0.4147], ["Si", 0.8333, 0.5, 0.4147], ["Si", 0.0, 0.8333, 0.4147], ["Si", 0.0, 0.3333, 0.4147], ["C", 1.0, 0.5, 0.4017], ["C", 0.1667, 0.8333, 0.4017], ["C", 0.0, 0.0, 0.4017], ["C", 0.1667, 0.3333, 0.4017], ["C", 0.3333, 0.6667, 0.4017], ["C", 0.3333, 0.1667, 0.4017], ["C", 0.5, 0.5, 0.4017], ["C", 0.6667, 0.8333, 0.4017], ["C", 0.5, 1.0, 0.4017], ["C", 0.6667, 0.3333, 0.4017], ["C", 0.8333, 0.6667, 0.4017], ["C", 0.8333, 0.1667, 0.4017], ["Si", 1.0, 0.5, 0.3621], ["Si", 0.1667, 0.8333, 0.3621], ["Si", 0.0, 0.0, 0.3621], ["Si", 0.1667, 0.3333, 0.3621], ["Si", 0.3333, 0.6667, 0.3621], ["Si", 0.3333, 0.1667, 0.3621], ["Si", 0.5, 0.5, 0.3621], ["Si", 0.6667, 0.8333, 0.3621], ["Si", 0.5, 1.0, 0.3621], ["Si", 0.6667, 0.3333, 0.3621], ["Si", 0.8333, 0.6667, 0.3621], ["Si", 0.8333, 0.1667, 0.3621], ["C", 0.1667, 0.6667, 0.3489], ["C", 0.3333, 0.0, 0.3489], ["C", 0.1667, 0.1667, 0.3489], ["C", 0.3333, 0.5, 0.3489], ["C", 0.5, 0.8333, 0.3489], ["C", 0.5, 0.3333, 0.3489], ["C", 0.6667, 0.6667, 0.3489], ["C", 0.8333, 0.0, 0.3489], ["C", 0.6667, 0.1667, 0.3489], ["C", 0.8333, 0.5, 0.3489], ["C", 0.0, 0.8333, 0.3489], ["C", 0.0, 0.3333, 0.3489], ["H", 0.1667, 0.6667, 0.3266], ["H", 0.3333, 0.0, 0.3266], ["H", 0.1667, 0.1667, 0.3266], ["H", 0.3333, 0.5, 0.3266], ["H", 0.5, 0.8333, 0.3266], ["H", 0.5, 0.3333, 0.3266], ["H", 0.6667, 0.6667, 0.3266], ["H", 0.8333, 0.0, 0.3266], ["H", 0.6667, 0.1667, 0.3266], ["H", 0.8333, 0.5, 0.3266], ["H", 0.0, 0.8333, 0.3266], ["H", 0.0, 0.3333, 0.3266], ["Si", 0.9982, 0.498, 0.9996], ["Si", 0.1627, 0.8288, 0.9998], ["Si", 0.0121, 0.0051, 0.0009], ["Si", 0.1686, 0.3333, 0.9999], ["Si", 0.3271, 0.6621, 0.0002], ["Si", 0.337, 0.1741, 1.0], ["Si", 0.5002, 0.5056, 0.0014], ["Si", 0.6577, 0.8307, 0.9996], ["Si", 0.4958, 0.0005, 0.9981], ["Si", 0.6669, 0.3409, 0.9984], ["Si", 0.8311, 0.6783, 0.0004], ["Si", 0.8341, 0.1667, 0.9976], ["C", 0.1632, 0.6639, 0.0133], ["C", 0.3311, 0.0009, 0.0119], ["C", 0.1711, 0.1713, 0.0142], ["C", 0.3312, 0.5002, 0.0139], ["C", 0.4943, 0.8339, 0.0125], ["C", 0.5026, 0.3379, 0.0134], ["C", 0.6648, 0.6714, 0.0143], ["C", 0.834, 0.9989, 0.0109], ["C", 0.6663, 0.169, 0.0108], ["C", 0.8336, 0.5061, 0.0117], ["C", 0.0018, 0.8356, 0.014], ["C", 0.9984, 0.3315, 0.0123], ["Si", 0.1659, 0.666, 0.0526], ["Si", 0.3331, 0.0001, 0.052], ["Si", 0.1677, 0.1677, 0.053], ["Si", 0.3327, 0.4999, 0.0529], ["Si", 0.4989, 0.8335, 0.0523], ["Si", 0.5006, 0.3339, 0.0526], ["Si", 0.6665, 0.6678, 0.0531], ["Si", 0.8334, 0.9998, 0.0518], ["Si", 0.6666, 0.1671, 0.0516], ["Si", 0.8332, 0.501, 0.052], ["Si", 0.0004, 0.8336, 0.0529], ["Si", 0.9994, 0.3327, 0.0522], ["C", 0.1667, 0.5, 0.0656], ["C", 0.3333, 0.8333, 0.0656], ["C", 0.1667, 1.0, 0.0656], ["C", 0.3333, 0.3333, 0.0656], ["C", 0.5, 0.6667, 0.0656], ["C", 0.5, 0.1667, 0.0656], ["C", 0.6667, 0.5, 0.0656], ["C", 0.8333, 0.8333, 0.0656], ["C", 0.6667, 1.0, 0.0656], ["C", 0.8333, 0.3333, 0.0656], ["C", 0.0, 0.6667, 0.0656], ["C", 0.0, 0.1667, 0.0656], ["Si", 0.1667, 0.5, 0.1052], ["Si", 0.3333, 0.8333, 0.1052], ["Si", 0.1667, 1.0, 0.1052], ["Si", 0.3333, 0.3333, 0.1052], ["Si", 0.5, 0.6667, 0.1052], ["Si", 0.5, 0.1667, 0.1052], ["Si", 0.6667, 0.5, 0.1052], ["Si", 0.8333, 0.8333, 0.1052], ["Si", 0.6667, 1.0, 0.1052], ["Si", 0.8333, 0.3333, 0.1052], ["Si", 0.0, 0.6667, 0.1052], ["Si", 0.0, 0.1667, 0.1052], ["C", 0.1667, 0.6667, 0.1184], ["C", 0.3333, 0.0, 0.1184], ["C", 0.1667, 0.1667, 0.1184], ["C", 0.3333, 0.5, 0.1184], ["C", 0.5, 0.8333, 0.1184], ["C", 0.5, 0.3333, 0.1184], ["C", 0.6667, 0.6667, 0.1184], ["C", 0.8333, 0.0, 0.1184], ["C", 0.6667, 0.1667, 0.1184], ["C", 0.8333, 0.5, 0.1184], ["C", 0.0, 0.8333, 0.1184], ["C", 0.0, 0.3333, 0.1184], ["Si", 0.1667, 0.6667, 0.1578], ["Si", 0.3333, 0.0, 0.1578], ["Si", 0.1667, 0.1667, 0.1578], ["Si", 0.3333, 0.5, 0.1578], ["Si", 0.5, 0.8333, 0.1578], ["Si", 0.5, 0.3333, 0.1578], ["Si", 0.6667, 0.6667, 0.1578], ["Si", 0.8333, 0.0, 0.1578], ["Si", 0.6667, 0.1667, 0.1578], ["Si", 0.8333, 0.5, 0.1578], ["Si", 0.0, 0.8333, 0.1578], ["Si", 0.0, 0.3333, 0.1578], ["C", 1.0, 0.5, 0.1708], ["C", 0.1667, 0.8333, 0.1708], ["C", 0.0, 0.0, 0.1708], ["C", 0.1667, 0.3333, 0.1708], ["C", 0.3333, 0.6667, 0.1708], ["C", 0.3333, 0.1667, 0.1708], ["C", 0.5, 0.5, 0.1708], ["C", 0.6667, 0.8333, 0.1708], ["C", 0.5, 1.0, 0.1708], ["C", 0.6667, 0.3333, 0.1708], ["C", 0.8333, 0.6667, 0.1708], ["C", 0.8333, 0.1667, 0.1708], ["Si", 1.0, 0.5, 0.2104], ["Si", 0.1667, 0.8333, 0.2104], ["Si", 0.0, 0.0, 0.2104], ["Si", 0.1667, 0.3333, 0.2104], ["Si", 0.3333, 0.6667, 0.2104], ["Si", 0.3333, 0.1667, 0.2104], ["Si", 0.5, 0.5, 0.2104], ["Si", 0.6667, 0.8333, 0.2104], ["Si", 0.5, 1.0, 0.2104], ["Si", 0.6667, 0.3333, 0.2104], ["Si", 0.8333, 0.6667, 0.2104], ["Si", 0.8333, 0.1667, 0.2104], ["C", 0.1667, 0.6667, 0.2236], ["C", 0.3333, 0.0, 0.2236], ["C", 0.1667, 0.1667, 0.2236], ["C", 0.3333, 0.5, 0.2236], ["C", 0.5, 0.8333, 0.2236], ["C", 0.5, 0.3333, 0.2236], ["C", 0.6667, 0.6667, 0.2236], ["C", 0.8333, 0.0, 0.2236], ["C", 0.6667, 0.1667, 0.2236], ["C", 0.8333, 0.5, 0.2236], ["C", 0.0, 0.8333, 0.2236], ["C", 0.0, 0.3333, 0.2236], ["H", 0.1667, 0.6667, 0.2459], ["H", 0.3333, 0.0, 0.2459], ["H", 0.1667, 0.1667, 0.2459], ["H", 0.3333, 0.5, 0.2459], ["H", 0.5, 0.8333, 0.2459], ["H", 0.5, 0.3333, 0.2459], ["H", 0.6667, 0.6667, 0.2459], ["H", 0.8333, 0.0, 0.2459], ["H", 0.6667, 0.1667, 0.2459], ["H", 0.8333, 0.5, 0.2459], ["H", 0.0, 0.8333, 0.2459], ["H", 0.0, 0.3333, 0.2459], ["Pr", 0.0895, 0.6379, 0.7622], ["Pr", 0.9496, 0.5622, 0.6267], ["O", 0.2233, 0.9951, 0.8488], ["O", 0.3457, 0.8093, 0.673], ["O", 0.2828, 0.6475, 0.6047], ["Pr", 0.8227, 0.3541, 0.7163], ["O", 0.2398, 0.9939, 0.7181], ["O", 0.9802, 0.8543, 0.9102], ["O", 0.0529, 0.6368, 0.8219], ["Pr", 0.9186, 0.6151, 0.9364], ["Pr", 0.1517, 0.4608, 0.933], ["Pr", 0.9948, 0.8116, 0.7031], ["O", 0.3596, 0.7988, 0.8563], ["O", 0.1469, 0.6665, 0.9107], ["O", 0.5632, 0.9203, 0.8027], ["Pr", 0.4147, 0.3568, 0.6327], ["O", 0.8441, 0.1344, 0.8194], ["Pr", 0.4696, 0.7421, 0.6327], ["O", 0.1106, 0.3704, 0.8607], ["O", 0.0223, 0.75, 0.6588], ["O", 0.9625, 0.0489, 0.7481], ["O", 0.1839, 0.3349, 0.6064], ["O", 0.8295, 0.7096, 0.9668], ["Pr", 0.8067, 0.0165, 0.7073], ["N", 0.8902, 0.3687, 0.7669], ["Pr", 0.6521, 0.1817, 0.9318], ["O", 0.6624, 0.4066, 0.8154], ["O", 0.6402, 0.6812, 0.7864], ["O", 0.7929, 0.8088, 0.6901], ["O", 0.8332, 0.6713, 0.6064], ["O", 0.6688, 0.3544, 0.9637], ["Pr", 0.8329, 0.6481, 0.8076], ["O", 0.0441, 0.0172, 0.9671], ["Pr", 0.4457, 0.7145, 0.7707], ["O", 0.4414, 0.186, 0.6658], ["Pr", 0.5379, 0.2919, 0.8653], ["O", 0.3068, 0.8577, 0.768], ["O", 0.0071, 0.3054, 0.7115], ["O", 0.4838, 0.9891, 0.6104], ["Pr", 0.1347, 0.1528, 0.8461], ["O", 0.9884, 0.7886, 0.7692], ["Pr", 0.6682, 0.2089, 0.7948], ["O", 0.3127, 0.6482, 0.9659], ["O", 0.833, 0.1574, 0.9629], ["Pr", 0.7891, 0.9449, 0.784], ["O", 0.6753, 0.9644, 0.9072], ["Pr", 0.2289, 0.0009, 0.9356], ["O", 0.1739, 0.3317, 0.9658], ["Pr", 0.094, 0.3039, 0.7569], ["O", 0.145, 0.8077, 0.6054], ["O", 0.5064, 0.5227, 0.9681], ["O", 0.3901, 0.5642, 0.9103], ["O", 0.0092, 0.0176, 0.6079], ["Pr", 0.252, 0.9591, 0.6421], ["Pr", 0.1896, 0.0327, 0.7651], ["Pr", 0.4281, 0.3743, 0.7971], ["O", 0.0973, 0.06, 0.6699], ["O", 0.6484, 0.124, 0.7009], ["O", 0.0005, 0.5986, 0.7152], ["N", 0.3707, 0.3509, 0.8445], ["Pr", 0.636, 0.9647, 0.8548], ["Pr", 0.018, 0.4019, 0.8207], ["O", 0.2877, 0.6462, 0.7299], ["O", 0.6278, 0.9136, 0.7442], ["O", 0.6783, 0.3475, 0.61], ["O", 0.2726, 0.4086, 0.6685], ["Pr", 0.3552, 0.5636, 0.8616], ["O", 0.5978, 0.7341, 0.8543], ["Pr", 0.7516, 0.7173, 0.8845], ["Pr", 0.8488, 0.9547, 0.9417], ["N", 0.6789, 0.8602, 0.6093], ["O", 0.9032, 0.7747, 0.8481], ["Pr", 0.67, 0.1645, 0.644], ["N", 0.4509, 0.1577, 0.9096], ["Pr", 0.177, 0.5532, 0.6886], ["O", 0.1525, 0.1848, 0.7993], ["O", 0.5638, 0.1218, 0.8403], ["Pr", 0.4244, 0.9292, 0.7164], ["Pr", 0.8425, 0.849, 0.6393], ["O", 0.638, 0.8279, 0.9651], ["O", 0.2979, 0.2851, 0.7452], ["Pr", 0.2885, 0.2217, 0.6974], ["Pr", 0.0285, 0.224, 0.6427], ["O", 0.7991, 0.0492, 0.6592], ["N", 0.5059, 0.5539, 0.6085], ["O", 0.2273, 0.509, 0.7908], ["O", 0.347, 0.1891, 0.9659], ["O", 0.9975, 0.4889, 0.9651], ["O", 0.3227, 0.1474, 0.6066], ["Pr", 0.3468, 0.9277, 0.8167], ["Pr", 0.1123, 0.7645, 0.8682], ["O", 0.1513, 0.8131, 0.9658], ["O", 0.426, 0.1557, 0.7877], ["O", 0.851, 0.2036, 0.6079], ["O", 0.9131, 0.3883, 0.6608], ["Pr", 0.4845, 0.3949, 0.9321], ["Pr", 0.451, 0.7959, 0.9314], ["N", 0.7067, 0.4928, 0.9012], ["O", 0.4882, 0.9963, 0.9631]]}, "structure_after_r2scan": {"lattice_angstrom": [[9.228, 5.328, 0.0], [-9.228, 5.328, 0.0], [0.0, 0.0, 47.868]], "sites_fractional": [["Si", 0.9999, 0.4977, 0.5619], ["Si", 0.1617, 0.8324, 0.5709], ["Si", 0.0015, 0.0052, 0.5737], ["Si", 0.1772, 0.3355, 0.5728], ["Si", 0.3216, 0.6599, 0.5719], ["Si", 0.3298, 0.1619, 0.5723], ["Si", 0.5049, 0.5151, 0.5745], ["Si", 0.6685, 0.84, 0.5755], ["Si", 0.4939, 0.9948, 0.5753], ["Si", 0.6643, 0.3311, 0.5761], ["Si", 0.8331, 0.671, 0.573], ["Si", 0.8355, 0.1704, 0.5744], ["C", 0.1632, 0.6677, 0.5569], ["C", 0.3325, 0.9976, 0.5594], ["C", 0.1675, 0.1668, 0.559], ["C", 0.3346, 0.5024, 0.5588], ["C", 0.4948, 0.8304, 0.5611], ["C", 0.5003, 0.3367, 0.562], ["C", 0.6708, 0.6733, 0.5596], ["C", 0.8349, 0.0052, 0.5604], ["C", 0.6643, 0.1652, 0.5618], ["C", 0.831, 0.4985, 0.5605], ["C", 0.998, 0.8363, 0.5593], ["C", 0.0043, 0.3326, 0.5595], ["Si", 0.1672, 0.6677, 0.518], ["Si", 0.3336, 0.9998, 0.5201], ["Si", 0.167, 0.1665, 0.52], ["Si", 0.3347, 0.5004, 0.52], ["Si", 0.4997, 0.8328, 0.521], ["Si", 0.4999, 0.3338, 0.5213], ["Si", 0.6674, 0.6689, 0.5206], ["Si", 0.8329, 0.0003, 0.5208], ["Si", 0.6649, 0.165, 0.5213], ["Si", 0.8315, 0.4996, 0.5193], ["Si", 0.999, 0.8349, 0.5201], ["Si", 0.001, 0.3318, 0.519], ["C", 0.1667, 0.5, 0.5069], ["C", 0.3333, 0.8333, 0.5069], ["C", 0.1667, 1.0, 0.5069], ["C", 0.3333, 0.3333, 0.5069], ["C", 0.5, 0.6667, 0.5069], ["C", 0.5, 0.1667, 0.5069], ["C", 0.6667, 0.5, 0.5069], ["C", 0.8333, 0.8333, 0.5069], ["C", 0.6667, 1.0, 0.5069], ["C", 0.8333, 0.3333, 0.5069], ["C", 0.0, 0.6667, 0.5069], ["C", 0.0, 0.1667, 0.5069], ["Si", 0.1667, 0.5, 0.4673], ["Si", 0.3333, 0.8333, 0.4673], ["Si", 0.1667, 1.0, 0.4673], ["Si", 0.3333, 0.3333, 0.4673], ["Si", 0.5, 0.6667, 0.4673], ["Si", 0.5, 0.1667, 0.4673], ["Si", 0.6667, 0.5, 0.4673], ["Si", 0.8333, 0.8333, 0.4673], ["Si", 0.6667, 1.0, 0.4673], ["Si", 0.8333, 0.3333, 0.4673], ["Si", 0.0, 0.6667, 0.4673], ["Si", 0.0, 0.1667, 0.4673], ["C", 0.1667, 0.6667, 0.4541], ["C", 0.3333, 0.0, 0.4541], ["C", 0.1667, 0.1667, 0.4541], ["C", 0.3333, 0.5, 0.4541], ["C", 0.5, 0.8333, 0.4541], ["C", 0.5, 0.3333, 0.4541], ["C", 0.6667, 0.6667, 0.4541], ["C", 0.8333, 0.0, 0.4541], ["C", 0.6667, 0.1667, 0.4541], ["C", 0.8333, 0.5, 0.4541], ["C", 0.0, 0.8333, 0.4541], ["C", 0.0, 0.3333, 0.4541], ["Si", 0.1667, 0.6667, 0.4147], ["Si", 0.3333, 0.0, 0.4147], ["Si", 0.1667, 0.1667, 0.4147], ["Si", 0.3333, 0.5, 0.4147], ["Si", 0.5, 0.8333, 0.4147], ["Si", 0.5, 0.3333, 0.4147], ["Si", 0.6667, 0.6667, 0.4147], ["Si", 0.8333, 0.0, 0.4147], ["Si", 0.6667, 0.1667, 0.4147], ["Si", 0.8333, 0.5, 0.4147], ["Si", 0.0, 0.8333, 0.4147], ["Si", 0.0, 0.3333, 0.4147], ["C", 1.0, 0.5, 0.4017], ["C", 0.1667, 0.8333, 0.4017], ["C", 0.0, 0.0, 0.4017], ["C", 0.1667, 0.3333, 0.4017], ["C", 0.3333, 0.6667, 0.4017], ["C", 0.3333, 0.1667, 0.4017], ["C", 0.5, 0.5, 0.4017], ["C", 0.6667, 0.8333, 0.4017], ["C", 0.5, 1.0, 0.4017], ["C", 0.6667, 0.3333, 0.4017], ["C", 0.8333, 0.6667, 0.4017], ["C", 0.8333, 0.1667, 0.4017], ["Si", 1.0, 0.5, 0.3621], ["Si", 0.1667, 0.8333, 0.3621], ["Si", 0.0, 0.0, 0.3621], ["Si", 0.1667, 0.3333, 0.3621], ["Si", 0.3333, 0.6667, 0.3621], ["Si", 0.3333, 0.1667, 0.3621], ["Si", 0.5, 0.5, 0.3621], ["Si", 0.6667, 0.8333, 0.3621], ["Si", 0.5, 1.0, 0.3621], ["Si", 0.6667, 0.3333, 0.3621], ["Si", 0.8333, 0.6667, 0.3621], ["Si", 0.8333, 0.1667, 0.3621], ["C", 0.1667, 0.6667, 0.3489], ["C", 0.3333, 0.0, 0.3489], ["C", 0.1667, 0.1667, 0.3489], ["C", 0.3333, 0.5, 0.3489], ["C", 0.5, 0.8333, 0.3489], ["C", 0.5, 0.3333, 0.3489], ["C", 0.6667, 0.6667, 0.3489], ["C", 0.8333, 0.0, 0.3489], ["C", 0.6667, 0.1667, 0.3489], ["C", 0.8333, 0.5, 0.3489], ["C", 0.0, 0.8333, 0.3489], ["C", 0.0, 0.3333, 0.3489], ["H", 0.1667, 0.6667, 0.3266], ["H", 0.3333, 0.0, 0.3266], ["H", 0.1667, 0.1667, 0.3266], ["H", 0.3333, 0.5, 0.3266], ["H", 0.5, 0.8333, 0.3266], ["H", 0.5, 0.3333, 0.3266], ["H", 0.6667, 0.6667, 0.3266], ["H", 0.8333, 0.0, 0.3266], ["H", 0.6667, 0.1667, 0.3266], ["H", 0.8333, 0.5, 0.3266], ["H", 0.0, 0.8333, 0.3266], ["H", 0.0, 0.3333, 0.3266], ["Si", 0.998, 0.4958, 0.9995], ["Si", 0.1616, 0.8253, 0.0002], ["Si", 0.0153, 0.0038, 0.0011], ["Si", 0.1691, 0.331, 0.9997], ["Si", 0.3269, 0.6596, 0.0], ["Si", 0.3372, 0.1714, 0.9998], ["Si", 0.5003, 0.5042, 0.0011], ["Si", 0.6589, 0.8288, 0.0004], ["Si", 0.4941, 0.9954, 0.9982], ["Si", 0.667, 0.3411, 0.9991], ["Si", 0.8316, 0.6779, 0.0006], ["Si", 0.8354, 0.1639, 0.9971], ["C", 0.1635, 0.6615, 0.0133], ["C", 0.3308, 0.9983, 0.0118], ["C", 0.1725, 0.1704, 0.0143], ["C", 0.3316, 0.4985, 0.0137], ["C", 0.4946, 0.8313, 0.0126], ["C", 0.5019, 0.3363, 0.0133], ["C", 0.6647, 0.669, 0.0145], ["C", 0.8356, 0.9974, 0.0109], ["C", 0.6662, 0.167, 0.0099], ["C", 0.8345, 0.5054, 0.0118], ["C", 0.0022, 0.8339, 0.0143], ["C", 0.9986, 0.3295, 0.0121], ["Si", 0.1659, 0.6654, 0.0526], ["Si", 0.3328, 0.9996, 0.052], ["Si", 0.1681, 0.1676, 0.053], ["Si", 0.3326, 0.4995, 0.0527], ["Si", 0.4985, 0.8327, 0.0523], ["Si", 0.5002, 0.3337, 0.0526], ["Si", 0.6663, 0.6672, 0.0531], ["Si", 0.834, 0.9996, 0.0518], ["Si", 0.6666, 0.1667, 0.0514], ["Si", 0.8336, 0.5013, 0.052], ["Si", 0.0005, 0.8334, 0.053], ["Si", 0.9996, 0.3323, 0.052], ["C", 0.1667, 0.5, 0.0656], ["C", 0.3333, 0.8333, 0.0656], ["C", 0.1667, 1.0, 0.0656], ["C", 0.3333, 0.3333, 0.0656], ["C", 0.5, 0.6667, 0.0656], ["C", 0.5, 0.1667, 0.0656], ["C", 0.6667, 0.5, 0.0656], ["C", 0.8333, 0.8333, 0.0656], ["C", 0.6667, 1.0, 0.0656], ["C", 0.8333, 0.3333, 0.0656], ["C", 0.0, 0.6667, 0.0656], ["C", 0.0, 0.1667, 0.0656], ["Si", 0.1667, 0.5, 0.1052], ["Si", 0.3333, 0.8333, 0.1052], ["Si", 0.1667, 1.0, 0.1052], ["Si", 0.3333, 0.3333, 0.1052], ["Si", 0.5, 0.6667, 0.1052], ["Si", 0.5, 0.1667, 0.1052], ["Si", 0.6667, 0.5, 0.1052], ["Si", 0.8333, 0.8333, 0.1052], ["Si", 0.6667, 1.0, 0.1052], ["Si", 0.8333, 0.3333, 0.1052], ["Si", 0.0, 0.6667, 0.1052], ["Si", 0.0, 0.1667, 0.1052], ["C", 0.1667, 0.6667, 0.1184], ["C", 0.3333, 0.0, 0.1184], ["C", 0.1667, 0.1667, 0.1184], ["C", 0.3333, 0.5, 0.1184], ["C", 0.5, 0.8333, 0.1184], ["C", 0.5, 0.3333, 0.1184], ["C", 0.6667, 0.6667, 0.1184], ["C", 0.8333, 0.0, 0.1184], ["C", 0.6667, 0.1667, 0.1184], ["C", 0.8333, 0.5, 0.1184], ["C", 0.0, 0.8333, 0.1184], ["C", 0.0, 0.3333, 0.1184], ["Si", 0.1667, 0.6667, 0.1578], ["Si", 0.3333, 0.0, 0.1578], ["Si", 0.1667, 0.1667, 0.1578], ["Si", 0.3333, 0.5, 0.1578], ["Si", 0.5, 0.8333, 0.1578], ["Si", 0.5, 0.3333, 0.1578], ["Si", 0.6667, 0.6667, 0.1578], ["Si", 0.8333, 0.0, 0.1578], ["Si", 0.6667, 0.1667, 0.1578], ["Si", 0.8333, 0.5, 0.1578], ["Si", 0.0, 0.8333, 0.1578], ["Si", 0.0, 0.3333, 0.1578], ["C", 1.0, 0.5, 0.1708], ["C", 0.1667, 0.8333, 0.1708], ["C", 0.0, 0.0, 0.1708], ["C", 0.1667, 0.3333, 0.1708], ["C", 0.3333, 0.6667, 0.1708], ["C", 0.3333, 0.1667, 0.1708], ["C", 0.5, 0.5, 0.1708], ["C", 0.6667, 0.8333, 0.1708], ["C", 0.5, 1.0, 0.1708], ["C", 0.6667, 0.3333, 0.1708], ["C", 0.8333, 0.6667, 0.1708], ["C", 0.8333, 0.1667, 0.1708], ["Si", 1.0, 0.5, 0.2104], ["Si", 0.1667, 0.8333, 0.2104], ["Si", 0.0, 0.0, 0.2104], ["Si", 0.1667, 0.3333, 0.2104], ["Si", 0.3333, 0.6667, 0.2104], ["Si", 0.3333, 0.1667, 0.2104], ["Si", 0.5, 0.5, 0.2104], ["Si", 0.6667, 0.8333, 0.2104], ["Si", 0.5, 1.0, 0.2104], ["Si", 0.6667, 0.3333, 0.2104], ["Si", 0.8333, 0.6667, 0.2104], ["Si", 0.8333, 0.1667, 0.2104], ["C", 0.1667, 0.6667, 0.2236], ["C", 0.3333, 0.0, 0.2236], ["C", 0.1667, 0.1667, 0.2236], ["C", 0.3333, 0.5, 0.2236], ["C", 0.5, 0.8333, 0.2236], ["C", 0.5, 0.3333, 0.2236], ["C", 0.6667, 0.6667, 0.2236], ["C", 0.8333, 0.0, 0.2236], ["C", 0.6667, 0.1667, 0.2236], ["C", 0.8333, 0.5, 0.2236], ["C", 0.0, 0.8333, 0.2236], ["C", 0.0, 0.3333, 0.2236], ["H", 0.1667, 0.6667, 0.2459], ["H", 0.3333, 0.0, 0.2459], ["H", 0.1667, 0.1667, 0.2459], ["H", 0.3333, 0.5, 0.2459], ["H", 0.5, 0.8333, 0.2459], ["H", 0.5, 0.3333, 0.2459], ["H", 0.6667, 0.6667, 0.2459], ["H", 0.8333, 0.0, 0.2459], ["H", 0.6667, 0.1667, 0.2459], ["H", 0.8333, 0.5, 0.2459], ["H", 0.0, 0.8333, 0.2459], ["H", 0.0, 0.3333, 0.2459], ["Pr", 0.0857, 0.6094, 0.7654], ["Pr", 0.9884, 0.5698, 0.6247], ["O", 0.2232, 0.9507, 0.8462], ["O", 0.3704, 0.7753, 0.6772], ["O", 0.2731, 0.6407, 0.605], ["Pr", 0.8431, 0.3311, 0.7177], ["O", 0.2487, 0.9683, 0.7171], ["O", 0.9769, 0.8521, 0.9132], ["O", 0.0272, 0.5707, 0.8187], ["Pr", 0.9175, 0.6128, 0.937], ["Pr", 0.153, 0.463, 0.9339], ["Pr", 0.0069, 0.7911, 0.7019], ["O", 0.3526, 0.7489, 0.8507], ["O", 0.132, 0.6558, 0.9101], ["O", 0.5863, 0.9128, 0.8002], ["Pr", 0.426, 0.3458, 0.6324], ["O", 0.869, 0.0885, 0.8228], ["Pr", 0.4639, 0.7143, 0.633], ["O", 0.1146, 0.3529, 0.8632], ["O", 0.0456, 0.7381, 0.6581], ["O", 0.9867, 0.0269, 0.7435], ["O", 0.1938, 0.3342, 0.6064], ["O", 0.8305, 0.7129, 0.9671], ["Pr", 0.8193, 0.998, 0.7059], ["N", 0.9015, 0.3225, 0.7661], ["Pr", 0.6478, 0.1813, 0.9367], ["O", 0.6605, 0.3863, 0.8133], ["O", 0.6607, 0.6785, 0.7846], ["O", 0.8048, 0.7903, 0.6875], ["O", 0.8422, 0.6631, 0.607], ["O", 0.6692, 0.36, 0.9643], ["Pr", 0.8265, 0.6288, 0.8097], ["O", 0.0542, 0.0154, 0.9675], ["Pr", 0.4537, 0.6917, 0.7716], ["O", 0.454, 0.1699, 0.665], ["Pr", 0.5475, 0.2708, 0.8669], ["O", 0.3105, 0.8218, 0.7689], ["O", 0.0173, 0.2734, 0.7091], ["O", 0.4805, 0.9882, 0.6103], ["Pr", 0.1363, 0.1091, 0.8451], ["O", 0.995, 0.7687, 0.7731], ["Pr", 0.6775, 0.1943, 0.7955], ["O", 0.3125, 0.6454, 0.9656], ["O", 0.8336, 0.1504, 0.9622], ["Pr", 0.8073, 0.9298, 0.7797], ["O", 0.6887, 0.898, 0.9023], ["Pr", 0.225, 0.9874, 0.936], ["O", 0.1742, 0.3263, 0.9657], ["Pr", 0.1241, 0.2934, 0.7533], ["O", 0.1487, 0.8071, 0.6043], ["O", 0.5077, 0.5223, 0.9678], ["O", 0.3888, 0.5473, 0.9106], ["O", 0.0103, 0.0135, 0.6079], ["Pr", 0.2573, 0.9598, 0.6407], ["Pr", 0.1991, 0.0056, 0.764], ["Pr", 0.4234, 0.3411, 0.798], ["O", 0.1116, 0.0443, 0.6681], ["O", 0.6582, 0.1074, 0.7011], ["O", 0.0051, 0.5809, 0.7177], ["N", 0.37, 0.3105, 0.8459], ["Pr", 0.6573, 0.932, 0.8502], ["Pr", 0.0393, 0.3568, 0.8198], ["O", 0.2644, 0.5695, 0.7362], ["O", 0.6328, 0.8837, 0.7415], ["O", 0.6763, 0.3368, 0.6106], ["O", 0.2909, 0.3901, 0.669], ["Pr", 0.3643, 0.53, 0.8617], ["O", 0.6071, 0.6925, 0.8489], ["Pr", 0.76, 0.7089, 0.8844], ["Pr", 0.8543, 0.942, 0.943], ["N", 0.6729, 0.859, 0.6105], ["O", 0.9198, 0.7524, 0.8498], ["Pr", 0.6711, 0.1406, 0.641], ["N", 0.4497, 0.1446, 0.9096], ["Pr", 0.1916, 0.5313, 0.6901], ["O", 0.1548, 0.1524, 0.7977], ["O", 0.5847, 0.1014, 0.8411], ["Pr", 0.4441, 0.9169, 0.7166], ["Pr", 0.8462, 0.8412, 0.638], ["O", 0.6398, 0.8252, 0.9658], ["O", 0.3189, 0.2595, 0.7447], ["Pr", 0.301, 0.1993, 0.6969], ["Pr", 0.0431, 0.2212, 0.6431], ["O", 0.8151, 0.0443, 0.6587], ["N", 0.5104, 0.5469, 0.6092], ["O", 0.2603, 0.4704, 0.7943], ["O", 0.3524, 0.1832, 0.9657], ["O", 0.993, 0.4838, 0.9649], ["O", 0.3198, 0.1416, 0.6063], ["Pr", 0.3708, 0.9153, 0.8163], ["Pr", 0.1152, 0.7151, 0.8638], ["O", 0.1464, 0.8031, 0.9663], ["O", 0.4359, 0.1282, 0.7864], ["O", 0.8587, 0.2042, 0.608], ["O", 0.983, 0.4082, 0.6586], ["Pr", 0.4798, 0.386, 0.9326], ["Pr", 0.4716, 0.7836, 0.9321], ["N", 0.7033, 0.4814, 0.9023], ["O", 0.4846, 0.984, 0.963]]}, "definitions": "The barrier for holes is the channel's valence edge less the insulator's, and that for electrons is the insulator's conduction edge less the channel's. By our own rule, the glass's valence edge passes over one filled level for every 20 anions, which in oxides usually puts it 0.2 to 0.7 eV under the highest, and with nitrogen can put it further. Its conduction edge passes over up to as many empty levels that are spread over fewer than ten atoms.", "run_times": ["r²SCAN and HSE06 on the channel's crystal in our DFT code (8 atoms): 8 s on 16 vCPUs (Intel Xeon).", "melt, quench and vibrations of the glass with PET-MAD, 6 runs (92 atoms): 1,546 to 1,641 s each on 4 vCPUs (AMD EPYC).", "r²SCAN relaxation of the glass in our DFT code, 6 runs (92 atoms): 495 to 976 s each on 16 vCPUs (Intel Xeon).", "levels of the glass in our DFT code, once with HSE06 and twice with dielectric-dependent PBE0, 6 runs (92 atoms): 332 to 508 s each on 16 vCPUs (AMD EPYC, Intel Xeon).", "melt and quench of the insulator on the channel with PET-MAD, 10 runs (267 atoms): 867 to 1,894 s each on 16 vCPUs (AMD EPYC, Intel Xeon).", "r²SCAN relaxation of the stack in our DFT code, 10 runs (363 atoms): 298 to 658 s each on 16 vCPUs (AMD EPYC, Intel Xeon)."]}